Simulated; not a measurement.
{"formula": "Hf2Ru5ZnB2", "space_group": "P4/mbm", "property": "Bader charges", "method": {"name": "r²SCAN, with Bader's analysis of the density", "program": "our DFT code", "known_error": "In our tests on over 100 crystals, our DFT code's and VASP's mean charges of an element differed by 0.01 e in the median, and by about 0.3 e at most, in perchlorates, where our DFT code's match a calculation with all the electrons."}, "notes": ["Sites are numbered by element in the order of the structure's list, and are given only where an element's atoms differ by 0.05 e or more.", "A Bader charge is not an oxidation state: in a salt it's usually smaller, and in an alloy it also counts how the atoms share the space.", "Our own script averages the atoms' charges, and gives any maximum of the density on a bond between two like atoms of a non-metal or metalloid to those atoms.", "Electrons between the atoms, as in an electride, count as an atom's unless the density has a maximum there.", "The values leave out spin–orbit coupling."], "structure": {"cell": {"a": 9.263, "c": 3.066}, "sites": [["Hf", "4g", 0.1754, 0.6754, 0], ["Ru", "2c", 0, 0.5, 0.5], ["Ru", "8j", 0.0714, 0.2149, 0.5], ["Zn", "2a", 0, 0, 0], ["B", "4g", 0.3746, 0.8746, 0]], "relaxed_in": "r²SCAN", "starting_structure": "a calculated one from the Alexandria database"}, "values": {"mean_charges_e": {"Hf": 1.74, "Ru": -0.58, "Zn": 0.14, "B": -0.35}, "charges_of_unlike_sites_e": {"Ru1": -0.53, "Ru2": -0.6}, "mean_basin_volumes_Å3": {"Hf": 12.1, "Ru": 16.1, "Zn": 11.6, "B": 7.6}}, "ground_state": {"method": "r²SCAN", "program": "our DFT code", "energy_above_hull_meV_per_atom": 0, "magnetic_order": "none"}, "run_times": {"this_property": ["Our DFT code, r²SCAN single point with Bader charges (20 atoms, 324 k-points): 33 s on 16 vCPUs (Intel Xeon)."]}}